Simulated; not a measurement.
{"formula": "YCuAu", "space_group": "Cmcm", "property": "Bader charges", "method": {"name": "r²SCAN, with Bader's analysis of the density", "program": "our DFT code", "known_error": "In our tests on over 100 crystals, our DFT code's and VASP's mean charges of an element differed by 0.01 e in the median, and by about 0.3 e at most, in perchlorates, where our DFT code's match a calculation with all the electrons."}, "notes": ["A Bader charge is not an oxidation state: in a salt it's usually smaller, and in an alloy it also counts how the atoms share the space.", "Our own script averages the atoms' charges, and gives any maximum of the density on a bond between two like atoms of a non-metal or metalloid to those atoms.", "Electrons between the atoms, as in an electride, count as an atom's unless the density has a maximum there.", "The values leave out spin–orbit coupling."], "values": {"mean_charges_e": {"Y": 1.75, "Cu": -0.76, "Au": -0.99}, "mean_basin_volumes_Å3": {"Y": 15.0, "Cu": 18.8, "Au": 25.1}}, "structure": {"cell": {"a": 3.683, "b": 16.456, "c": 3.889}, "sites": [["Y", "4c", 0, 0.1138, 0.25], ["Cu", "4c", 0, 0.4595, 0.25], ["Au", "4c", 0, 0.2981, 0.25]], "relaxed_in": "r²SCAN", "starting_structure": "a calculated one from the Alexandria database"}, "ground_state": {"method": "r²SCAN", "program": "our DFT code", "energy_above_hull_meV_per_atom": 68, "magnetic_order": "none"}, "run_times": {"this_property": ["Our DFT code, r²SCAN single point with Bader charges (6 atoms, 720 k-points): 12 s on 4 vCPUs (AMD EPYC)."]}}